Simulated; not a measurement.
{"formula": "K2Li2ZrSe4", "space_group": "C2/m", "property": "electric field gradients and quadrupole couplings", "method": {"name": "r²SCAN", "program": "dft", "known_error": "In our tests on 74 crystals, 83 quadrupole couplings of various elements lay typically 10% from the measured ones, and within 25% four times in five, though small ones can be far off."}, "notes": ["The gradients are for atoms at rest. Vzz is the tensor's principal value of largest size. A coupling is the size of eQVzz/h, for the isotope's tabulated quadrupole moment Q (Stone, IAEA, INDC(NDS)-0833, 2021). A site's number counts its element's sites in the structure's order.", "The remaining notes are on the crystal's structure and ground state.", "The gap in r²SCAN is typically 20 to 30% too narrow, by our tests."], "caution": "Some of these results are doubtful; see the notes after them.", "structure": {"cell": {"a": 15.013, "b": 4.057, "c": 7.707, "beta": 110.25}, "sites": [["K", "4i", 0.1377, 0, 0.561], ["Li", "4i", 0.3192, 0, 0.0153], ["Zr", "2a", 0, 0, 0], ["Se", "4i", 0.1911, 0, 0.1746], ["Se", "4i", 0.4862, 0, 0.231]], "relaxed_in": "r²SCAN", "starting_structure": "a calculated one from the Alexandria database"}, "values": {"sites": {"K": {"Vzz_1e21_V_per_m2": -0.97, "asymmetry": 0.1, "isotope": "39K", "quadrupole_coupling_size_MHz": 1.41, "highest_NQR_line_MHz": 0.706}, "Li": {"Vzz_1e21_V_per_m2": 0.029, "asymmetry": 0.98, "isotope": "7Li", "quadrupole_coupling_size_MHz": 0.028, "highest_NQR_line_MHz": 0.016}, "Zr": {"Vzz_1e21_V_per_m2": -3.93, "asymmetry": 0.41, "isotope": "91Zr", "quadrupole_coupling_size_MHz": 16.7, "highest_NQR_line_MHz": 4.86}, "Se1": {"Vzz_1e21_V_per_m2": -5.43, "asymmetry": 0.8}, "Se2": {"Vzz_1e21_V_per_m2": -7.61, "asymmetry": 0.68}}}, "ground_state": {"method": "r²SCAN", "program": "dft", "energy_above_hull_meV_per_atom": 0, "magnetic_order": "none"}, "notes_on_the_results": {"notes": ["Where the asymmetry is near 1, Vzz's sign and axis say little."]}, "run_times": {"this_property": ["r²SCAN single point with electric field gradients (9 atoms, 200 k-points): 25 s on 4 vCPUs (Intel Xeon)."]}}